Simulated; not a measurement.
{"formula": "Sr3LaV3O12", "space_group": "Cm", "property": "band gap", "method": {"name": "HSE06, without phonons or spin–orbit coupling, but for the values that name the coupling", "program": "dft"}, "notes": ["Whether the gap is direct is left open, since the calculated cell is nearly 3 copies of a smaller one, whose bands it folds together."], "values": {"band_gap_eV": 4.99, "gap_type": null, "least_direct_gap_eV": null, "band_gap_with_spin_orbit_eV": 5.0}, "structure": {"cell": {"a": 21.058, "b": 5.577, "c": 9.244, "beta": 94.55}, "sites": [["Sr", "2a", 0, 0, 0], ["Sr", "2a", 0.0628, 0, 0.6597], ["Sr", "2a", 0.1967, 0, 0.0028], ["Sr", "2a", 0.3993, 0, -0.0028], ["Sr", "2a", 0.5385, 0, 0.3138], ["Sr", "2a", 0.8704, 0, 0.6516], ["La", "2a", 0.3209, 0, 0.3337], ["La", "2a", 0.6766, 0, 0.6408], ["V", "2a", 0.1372, 0, 0.3464], ["V", "2a", 0.2644, 0, 0.6629], ["V", "2a", 0.467, 0, 0.6663], ["V", "2a", 0.5957, 0, 0.9784], ["V", "2a", 0.8033, 0, 0.0053], ["V", "2a", 0.9274, 0, 0.3204], ["O", "2a", 0.0803, 0, 0.2069], ["O", "2a", 0.1892, 0, 0.7183], ["O", "2a", 0.2101, 0, 0.2803], ["O", "2a", 0.3194, 0, 0.8032], ["O", "2a", 0.4041, 0, 0.5336], ["O", "2a", 0.5203, 0, 0.0398], ["O", "2a", 0.5402, 0, 0.5999], ["O", "2a", 0.6475, 0, 0.1236], ["O", "2a", 0.7448, 0, 0.8631], ["O", "2a", 0.8522, 0, 0.3746], ["O", "2a", 0.8766, 0, 0.9388], ["O", "2a", 0.9771, 0, 0.4734], ["O", "4b", 0.1057, 0.2488, 0.8747], ["O", "4b", 0.125, 0.2415, 0.4562], ["O", "4b", 0.2712, 0.2495, 0.5573], ["O", "4b", 0.2993, 0.2415, 0.104], ["O", "4b", 0.4391, 0.2498, 0.2179], ["O", "4b", 0.4617, 0.2473, 0.7731]], "relaxed_in": "r²SCAN", "starting_structure": "a calculated one from the Materials Project"}, "ground_state": {"method": "r²SCAN", "program": "dft", "energy_above_hull_meV_per_atom": 33, "band_gap_eV": 3.78, "magnetic_order": "none"}, "notes_on_the_results": {"notes": ["The gap with spin–orbit coupling is HSE06's, plus the 0.01 eV that the coupling adds to the gap in r²SCAN on this structure."], "on_the_method": {"known_error": "In our tests on 35 oxides of early transition metals to which it gave over 4 eV, HSE06's gap was always wider than the measured one, mostly an edge of absorption, by 1.0 eV on average."}}, "run_times": {"this_property": ["HSE06 single point with band energies (38 atoms, 12 k-points, bands at 5 k-points): 67 s on 16 vCPUs (AMD EPYC).", "r²SCAN+SOC single point with band energies (38 atoms, 25 k-points, with a search for the band edges over many further k-points): 3.5 min on 16 vCPUs (AMD EPYC).", "Together these used 74 vCPU-minutes.", "Of these, the runs added for a study of the band edges with spin–orbit coupling (methods run: r²SCAN+SOC) used 56 vCPU-minutes.", "A calculation may also rest on runs that weren't added for it."]}}